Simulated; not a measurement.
{"formula": "YMnZn11", "space_group": "C2/m", "property": "electric field gradients and quadrupole couplings", "method": {"name": "r²SCAN", "program": "dft", "known_error": "In our tests on 74 crystals, none a known magnet or with a U, 83 quadrupole couplings lay typically 10% from the measured ones, but small ones can be far off, and in four salts with nearly degenerate d orbitals Fe's Mössbauer splittings were mostly 1.6 to 3 times too large."}, "notes": ["The gradients are for atoms at rest. Vzz is the tensor's principal value of largest size. A coupling is the size of eQVzz/h, for the isotope's tabulated quadrupole moment Q (Stone, IAEA, INDC(NDS)-0833, 2021). A site's number counts its element's sites in the structure's order.", "At Y, Zn1, Zn2, Zn3 and Zn4, a coarser mesh of k-points may change the gradient by up to a quarter, or by 0.04 × 10²¹ V/m² where it is small.", "The remaining notes are on the crystal's structure and ground state.", "r²SCAN can give a metal moments that are too large, or that the real one lacks, and can choose the wrong order."], "caution": "Some of these results are doubtful; see the notes after them.", "values": {"sites": {"Y": {"Vzz_1e21_V_per_m2": -3.7, "asymmetry": 0.7}, "Mn": {"Vzz_1e21_V_per_m2": 1.25, "asymmetry": 0.98, "isotope": "55Mn", "quadrupole_coupling_size_MHz": 9.94, "highest_NQR_line_MHz": 2.64}, "Zn1": {"Vzz_1e21_V_per_m2": -3.86, "asymmetry": 0.75, "isotope": "67Zn", "quadrupole_coupling_size_MHz": 11.4, "highest_NQR_line_MHz": 3.14}, "Zn2": {"Vzz_1e21_V_per_m2": 1.74, "asymmetry": 0.82, "isotope": "67Zn", "quadrupole_coupling_size_MHz": 5.14, "highest_NQR_line_MHz": 1.4}, "Zn3": {"Vzz_1e21_V_per_m2": -2.53, "asymmetry": 0.77, "isotope": "67Zn", "quadrupole_coupling_size_MHz": 7.47, "highest_NQR_line_MHz": 2.05}, "Zn4": {"Vzz_1e21_V_per_m2": 3.57, "asymmetry": 0.53, "isotope": "67Zn", "quadrupole_coupling_size_MHz": 10.5, "highest_NQR_line_MHz": 3.01}}}, "structure": {"cell": {"a": 5.12, "b": 12.44, "c": 6.714, "beta": 112.01}, "sites": [["Y", "2a", 0, 0, 0], ["Mn", "2c", 0, 0, 0.5], ["Zn", "2d", 0, 0.5, 0.5], ["Zn", "4e", 0.25, 0.25, 0], ["Zn", "8j", 0.1102, 0.39, 0.2184], ["Zn", "8j", 0.1654, 0.176, 0.3541]], "relaxed_in": "r²SCAN", "starting_structure": "a calculated one from the Alexandria database"}, "ground_state": {"method": "r²SCAN", "program": "dft", "energy_above_hull_meV_per_atom": 28, "magnetic_order": "antiferromagnetic"}, "notes_on_the_results": {"notes": ["At Mn, a coarser mesh of k-points changes the gradient by 17%.", "By Löwdin's projections, Mn's d orbitals hold 5.81 electrons, and dxy + dx²−y² − (dxz + dyz)/2 − dz² is +0.03, with z along the axis of Vzz. These counts move charge from anions to cations, so they compare only between sites with like neighbours, and to about 0.03 electron. A positive imbalance makes Vzz more positive, but uneven p orbitals, which aren't counted, often outweigh it.", "The gradients are those of the magnetic state, whose order, uneven filling of the orbitals or slight distortion can give a site a gradient or an asymmetry that the structure's symmetry forbids. Where it makes a site's atoms differ, the largest is given. Vzz runs from +1.55 to +1.74 at Zn2 and from −2.53 to −2.44 at Zn3. An NQR line leaves out the hyperfine field of that order, which would split it.", "Where the asymmetry is near 1, Vzz's sign and axis say little."]}, "run_times": {"this_property": ["r²SCAN single point with electric field gradients, 2 runs (26 atoms, spin-polarised): 2.1 min (144 k-points) and 4.3 min (280 k-points) on 16 vCPUs (AMD EPYC).", "r²SCAN single point (26 atoms, 280 k-points, spin-polarised): 2.7 min on 16 vCPUs (AMD EPYC).", "Together these used 2.4 vCPU-hours."]}}